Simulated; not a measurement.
{"formula": "Tl4Ta2S11", "space_group": "P-1", "property": "an insulator's quasiparticle gap, as photoemission measures it", "method": {"name": "G₀W₀, starting from the crystal as relaxed in r²SCAN+rVV10", "program": "dft", "settings": {"start": "HSE06"}, "as_run": ["G₀W₀ from HSE06, by the DFT code, on the structure that r²SCAN+rVV10 relaxed in the DFT code, with the screening's full dependence on frequency and without spin–orbit coupling or phonons."], "by_quantity": ["band gap, least direct gap: G₀W₀ from HSE06"], "in_general": "One step of many-body perturbation theory corrects a starting functional's band edges for screened exchange and correlation. Excitons, phonons and spin–orbit coupling, which usually lower absorption edges, are left out. Started from r²SCAN it averaged 0.1 eV above 24 simple solids' measured gaps, and started from HSE06 0.3, scattering by 0.2. From r²SCAN, shallow filled d levels left gaps too narrow, by 1.4 eV in CuCl and 0.5 in ZnO, probably partly because our basis is incomplete. The DFT code calculates the quasiparticle levels. Our own scripts extrapolate them in plane waves and k-points, interpolate the corrections onto the crystal's denser bands, and for heavy atoms may estimate spin–orbit coupling from its effect in r²SCAN."}, "notes": ["G₀W₀ from HSE06, by the DFT code, on the structure that r²SCAN+rVV10 relaxed in the DFT code, with the screening's full dependence on frequency and without spin–orbit coupling or phonons."], "caution": "Some of these results are doubtful; see the notes after them.", "values": {"band_gap_by_G₀W₀_from_HSE06_in_eV": 2.61, "least_direct_gap_by_G₀W₀_from_HSE06_in_eV": 2.65, "excess_of_the_least_direct_gap_over_the_band_gap_by_G₀W₀_from_HSE06_in_eV": 0.03}, "structure": {"cell": {"a": 7.716, "b": 8.872, "c": 13.251, "alpha": 73.02, "beta": 88.76, "gamma": 85.9}, "sites": [["Tl", "2i", 0.0035, 0.278, 0.3834], ["Tl", "2i", 0.2494, 0.5902, 0.9169], ["Tl", "2i", 0.2819, 0.0278, 0.9316], ["Tl", "2i", 0.4347, 0.2391, 0.522], ["Ta", "2i", 0.1644, 0.8887, 0.3105], ["Ta", "2i", 0.3824, 0.631, 0.198], ["S", "2i", 0.0295, 0.3208, 0.616], ["S", "2i", 0.0966, 0.9337, 0.7484], ["S", "2i", 0.1028, 0.5589, 0.1532], ["S", "2i", 0.1081, 0.8003, 0.1318], ["S", "2i", 0.1322, 0.1381, 0.1693], ["S", "2i", 0.2296, 0.9593, 0.4571], ["S", "2i", 0.2307, 0.5989, 0.3903], ["S", "2i", 0.3826, 0.5156, 0.685], ["S", "2i", 0.4583, 0.3467, 0.257], ["S", "2i", 0.4666, 0.8675, 0.2465], ["S", "2i", 0.4813, 0.2994, 0.9636]], "relaxed_in": "r²SCAN+rVV10", "starting_structure": "a measured one from the Crystallography Open Database"}, "notes_on_the_results": {"notes": ["Band gap by G₀W₀: 2.61 eV, indirect, from Γ to the zone-boundary point k = (0, 0, 0.5). At their nearest, the two edges' k-points lie 0.25 Å⁻¹ apart. The least direct gap is 2.65 eV, at a point near k = (−0.2, 0.38, 0.38). Other k-points, in another valley or along a flat band, lie so near an edge in energy that whether the gap is direct is too close to tell. Taken at face value, the valence band is about as high at a point near k = (−0.17, 0.29, 0.17) as at Γ, and the conduction band is about as high at a point near k = (−0.22, 0.44, 0.49) as at the zone-boundary point k = (0, 0, 0.5). Here k is in the reciprocal axes of the conventional cell.", "In HSE06, G₀W₀'s two edge states lie 2.14 eV apart. With bare exact exchange in place of HSE06's exchange and correlation they would lie 7.8 eV apart, so screening takes back 5.2 eV. The quasiparticles' weights Z are 0.78 at the top and 0.79 at the bottom.", "Convergence: 8 k-points, with the screening and the empty bands cut off at 100 eV, give an unconverged 2.59 eV. Extrapolating the mesh, from 4 and 8 points, changes that by −0.01 eV. Extrapolating the basis, by runs with harder PAW files and cutoffs of up to 260 eV on a coarser mesh, from r²SCAN, and by a remainder that is fitted to higher cutoffs in small cells, changes it by +0.03 eV. An edge lies between the mesh's points, where the correction is interpolated. The numerical error is about ±0.06 eV, mostly from the basis.", "Spin–orbit coupling narrows r²SCAN's gap by 0.05 eV."], "on_the_method": {"caveats": ["An edge lies between the mesh's points, where the correction is interpolated. The numerical error is about ±0.06 eV, mostly from the basis."], "uncertainty_of_the_calculation": {"band gap": "0.06 eV"}}}, "run_times": {"this_calculation": ["G₀W₀@HSE06 quasiparticle energies with their ground state (34 atoms, 4 k-points, 2,109 bands, 100 eV screening cutoff): 3.5 min on 16 vCPUs (AMD EPYC).", "G₀W₀@HSE06 quasiparticle energies with their ground state (34 atoms, 8 k-points, 2,109 bands, 100 eV screening cutoff): 2.5 min on 60 vCPUs (AMD EPYC).", "G₀W₀@r²SCAN quasiparticle energies with their ground state (34 atoms, 1 k-point, 2,109 bands, 100 eV screening cutoff): 30 s on 4 vCPUs (AMD EPYC).", "G₀W₀@r²SCAN quasiparticle energies with their ground state, 2 runs (34 atoms, 1 k-point): 52 s (2,318 bands, 105 eV screening cutoff) and 1.7 min (4,369 bands, 165 eV screening cutoff) on 16 vCPUs (Intel Xeon).", "G₀W₀@r²SCAN quasiparticle energies with their ground state (34 atoms, 1 k-point, 8,442 bands, 260 eV screening cutoff): 3.6 min on 60 vCPUs (AMD EPYC).", "r²SCAN+rVV10 single point with band energies (34 atoms, 18 k-points, bands at 3 k-points): 14 s on 16 vCPUs (Intel Xeon).", "r²SCAN single point, 2 runs (34 atoms): 11 s (18 k-points) and 39 s (60 k-points) on 16 vCPUs (Intel Xeon).", "r²SCAN single point with band energies, 5 runs (34 atoms, 18 k-points): from 13 s (bands at 4 k-points) to 44 s (bands at 83 k-points) on 16 vCPUs, summing to 2.6 min.", "r²SCAN+SOC single point with band energies (34 atoms, 18 k-points, with a search for the band edges over many further k-points): 71 s on 16 vCPUs (Intel Xeon).", "Together these used 9.1 vCPU-hours."]}}